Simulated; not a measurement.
{"subject": "Diffusion of one Al adatom at a B step (with a triangular microfacet) of fcc Co(111)", "series": ["Adatoms at a B step (with a triangular microfacet) of fcc Co(111), in which the adatom changes", "Al adatoms at a B step (with a triangular microfacet) of metals' close-packed faces, in which the substrate's metal changes"], "substrate": "The cell has Co₉₆ and one adatom, in 10.06 × 11.80 Å at 90°, and is 24.5 Å high. It was cut from the fcc crystal (a = 3.557 Å in RPBE), with close-packed rows along x, and its lowest 48 atoms are held. The slab is the vicinal (3 3 2) face, whose straight steps have no kinks and lie only five or six rows apart. In RPBE the slab's moments of over 0.3 μB are all parallel. The clean slab was relaxed in each semilocal method, also from one random shake, which found nothing lower by over 0.02 eV. No other reconstruction was tried, whatever the real face does.", "method": {"RPBE": "Plane-wave PAW in the DFT code, with a cutoff of 420 eV (the middle of a smooth one), 3 × 3 k-points centred on Γ, Gaussian smearing of 0.15 eV extrapolated to zero, and a dipole correction. Spin is collinear, with a free moment. Each site and saddle is converged to 0.03 eV/Å on DFT's own forces, and each saddle's DFT curvature along its path is negative or nearly zero, unless a doubt says otherwise. Forces had an SCF tolerance of 1e-6 eV an atom, which is looser than the default. Each energy had the default, and the program's search for lower electronic states. In a magnetic slab that search keeps the order of the slab's moments.", "r²SCAN+rVV10": "Converged in the same way at its own lattice constant (-1.5%), with a cutoff of 510 eV. RPBE's points didn't give its barriers, so it had a search of its own, from those paths.", "search": "The learned potential PET-OMat-S v1.0.0, corrected to this case's 33 RPBE points, proposed the structures. From 17 unlike places it found 4 sites and traced 5 paths between sites, and 1 exchange with one surface atom, of which DFT followed the lowest if it came within about 0.6 eV of the hops. Every energy here is DFT's, but which sites a saddle joins, and the stability of each point in other directions, rest on that corrected potential.", "left_out": "The energies have no zero-point or thermal part, and no spin–orbit coupling. The cell is neutral, and the surface has no defects but those named."}, "known_errors": ["Against 5 measured barriers along steps, r²SCAN+rVV10's median error is 35% (0.27 eV), and against 10 measured Ehrlich–Schwoebel barriers it is 0.15 eV (120% of their mean size), with 0.68 eV the worst. PBEsol's are 39% and 136%, and RPBE's 30% and 98%. Always guessing the median measured value would err by 18% and 0.05 eV (44%), so both miss our marks. It was noticed afterwards that one measured descent probably counts from a trap at the step's brink. Counted so, r²SCAN+rVV10's median error falls to 0.10 eV (85%), which still misses. Real steps have kinks, at which descent can be easier. On flat faces, mostly of metals, r²SCAN+rVV10's barriers have a median error of 26% against 87 measurements, which misses our mark of 20%.", "Against 26 measured adsorption energies of metal atoms, nearly all on metals, r²SCAN+rVV10's median error is 26% (0.53 eV; always guessing the measured median gives 15%), and it binds too strongly in 21. That misses our mark of 10%.", "A harder search from other starts, begun on another potential, was made for 7 random cases of this sort (1 slower one had not ended, and may do worse). It changed none of 27 barriers by over 0.03 eV, and 1 more had a value in only one of the searches. Rearranged structures are only met by chance, and it met one over 0.1 eV below the usual search's lowest in none of those cases.", "In 4 random cases at steps, one more layer with a finer k-mesh and more vacuum changed barriers by a mean of 0.02 eV (4% of their mean size) and at most 0.05 eV, and adsorption energies by a mean of 0.01 eV (1% or less of their mean size) and at most 0.01 eV. It changed one case's Ehrlich–Schwoebel barriers by more, from +0.09 to -0.06 eV by a hop, and from -0.07 to -0.16 by exchange. Wider terraces weren't tried. "], "meanings": "An adsorption energy is from the clean slab and the free atom, and is negative where the atom binds. The terrace's hop runs along the step, between the first and second rows behind the edge's own. A barrier for descending counts from the lowest site at the brink, or from the terrace's if the brink has none. An Ehrlich–Schwoebel barrier is the descent's saddle less that of the terrace's hop. In an exchange the adatom takes the place of an atom of the edge, and pushes it out to the step's foot. Exchange on the terrace and along the foot isn't covered, though on some (100) faces it is the terrace's easier move.", "energies_eV": {"barrier for hopping on the terrace": {"RPBE": 0.047, "r²SCAN+rVV10": 0.096}, "barrier for hopping along the step's foot": {"RPBE": 0.205, "r²SCAN+rVV10": 0.275}, "barrier for descending by a hop": {"RPBE": 0.535, "r²SCAN+rVV10": 0.602}, "Ehrlich–Schwoebel barrier, by a hop": {"RPBE": 0.488, "r²SCAN+rVV10": 0.674}, "barrier for descending by exchange": {"RPBE": 0.327, "r²SCAN+rVV10": 0.177}, "Ehrlich–Schwoebel barrier, by exchange": {"RPBE": 0.28, "r²SCAN+rVV10": 0.249}, "energy at the step's foot, from the terrace": {"RPBE": -0.607, "r²SCAN+rVV10": -0.732}, "adsorption energy at the step's foot": {"RPBE": -3.834, "r²SCAN+rVV10": -4.712}}, "rates_per_second": {"about": "At 25, 100, 250 and 400 °C, for crossing one copy of that saddle from the site that its barrier counts from, by transition-state theory with no tunnelling or recrossing. Every method takes RPBE's prefactors, which treat the adatom alone, on a held slab, as a quantum harmonic oscillator. The prefactors haven't been checked against measurements, and an error of 0.1 eV in a barrier changes a rate 49-fold at 25 °C and 5.6-fold at 400 °C.", "hopping on the terrace": {"prefactor": "2.3e12, 2.3e12, 2.3e12, 2.3e12 (from vibrations of 3.1, 3.5 and 8.0 THz at the site, and 4.7 and 8.1 THz across the saddle)", "RPBE": "3.6e11, 5.2e11, 8.0e11, 1.0e12", "r²SCAN+rVV10": "5.4e10, 1.1e11, 2.7e11, 4.3e11"}, "hopping along the step's foot": {"prefactor": "3.3e12, 3.3e12, 3.3e12, 3.3e12 (from vibrations of 4.0, 6.6 and 7.4 THz at the site, and 7.0 and 8.4 THz across the saddle)", "RPBE": "1.1e9, 5.6e9, 3.5e10, 9.7e10", "r²SCAN+rVV10": "7.4e7, 6.4e8, 7.4e9, 2.9e10"}, "descending by a hop": {"prefactor": "2.8e12, 2.8e12, 2.8e12, 2.8e12 (from vibrations of 3.1, 3.5 and 8.0 THz at the site, and 4.2 and 7.3 THz across the saddle)", "RPBE": "2.6e3, 1.7e5, 2.0e7, 2.8e8", "r²SCAN+rVV10": "1.9e2, 2.1e4, 4.4e6, 8.7e7"}, "descending by exchange": {"prefactor": "2.3e12, 2.3e12, 2.3e12, 2.3e12 (assumed to be that for hopping on the terrace, so these rates may be tenfold off or more)", "RPBE": "6.7e6, 8.7e7, 1.6e9, 8.1e9", "r²SCAN+rVV10": "2.3e9, 9.2e9, 4.5e10, 1.1e11"}}, "sites_and_saddles_in_RPBE": {"terrace site": {"nearest_neighbours_A": "2 Co at 2.41, 1 Co at 2.43", "distance_beyond_the_edge's_row_A": -2.79, "height_over_the_edge's_row_A": 1.96, "most_displaced_atom_of_the_slab": "Co, by 0.04 Å", "adatom's_Bader_charge_e": 0.84, "adatom's_Hirshfeld_moment_muB_along_the_top_layer's": 0.02, "change_in_the_work_function_eV": -0.25, "atoms_around_the_adatom_A": "Al 0.00 0.00 0.00; Co 1.29 1.01 -1.76; Co -1.29 1.01 -1.76; Co 0.00 -1.16 -2.14; Co 0.00 3.06 -1.44; Co 2.51 -1.13 -2.12; Co -2.51 -1.13 -2.12; Co 0.00 2.10 -3.60; Co 1.26 -0.07 -3.97; Co -1.26 -0.07 -3.97"}, "saddle on the terrace": {"energy_over_the_terrace_site_eV": 0.047, "nearest_neighbours_A": "1 Co at 2.34, 1 Co at 2.35, 1 Co at 2.72", "distance_beyond_the_edge's_row_A": -3.25, "height_over_the_edge's_row_A": 1.95, "most_displaced_atom_of_the_slab": "Co, by 0.10 Å", "adatom's_Bader_charge_e": 0.84, "adatom's_Hirshfeld_moment_muB_along_the_top_layer's": 0.0, "change_in_the_work_function_eV": -0.25, "adatom's_rough_share_of_the_motion_along_the_path": 0.98, "atoms_around_the_adatom_A": "Al 0.00 0.00 0.00; Co -0.53 1.52 -1.70; Co 0.81 -0.73 -2.09; Co -1.72 -0.68 -1.99; Co 1.98 1.41 -1.62; Co -3.01 1.45 -1.66; Co -0.48 -2.82 -2.41; Co 0.77 3.55 -1.36; Co -0.49 0.39 -3.88; Co 3.29 -0.68 -2.04"}, "saddle of the descent by a hop": {"energy_over_the_terrace_site_eV": 0.535, "nearest_neighbours_A": "2 Co at 2.38", "distance_beyond_the_edge's_row_A": 1.1, "height_over_the_edge's_row_A": 1.66, "most_displaced_atom_of_the_slab": "Co, by 0.05 Å", "adatom's_Bader_charge_e": 0.73, "adatom's_Hirshfeld_moment_muB_along_the_top_layer's": -0.17, "change_in_the_work_function_eV": -0.14, "adatom's_rough_share_of_the_motion_along_the_path": 0.98, "atoms_around_the_adatom_A": "Al 0.00 0.00 0.00; Co 1.31 -0.79 -1.83; Co -1.31 -0.79 -1.83; Co 0.00 -2.85 -2.13; Co 0.00 0.38 -3.55; Co 3.77 -0.78 -1.81; Co -3.77 -0.78 -1.81; Co -1.26 2.52 -3.25; Co 1.26 2.52 -3.25"}, "saddle of the descent by exchange": {"energy_over_the_terrace_site_eV": 0.327, "nearest_neighbours_A": "1 Co at 2.36, 2 Co at 2.43", "distance_beyond_the_edge's_row_A": -0.82, "height_over_the_edge's_row_A": 1.67, "most_displaced_atom_of_the_slab": "Co, by 0.73 Å", "adatom's_Bader_charge_e": 0.85, "adatom's_Hirshfeld_moment_muB_along_the_top_layer's": -0.09, "change_in_the_work_function_eV": -0.13, "adatom's_rough_share_of_the_motion_along_the_path": 0.21, "atoms_around_the_adatom_A": "Al 0.00 0.00 0.00; Co -0.01 1.83 -1.49; Co 1.27 -1.02 -1.80; Co -1.27 -1.02 -1.80; Co 2.43 1.08 -1.47; Co -2.44 1.08 -1.47; Co 0.00 0.14 -3.59; Co 0.00 -3.13 -2.20"}, "site at the step's foot": {"energy_over_the_terrace_site_eV": -0.607, "nearest_neighbours_A": "1 Co at 2.48, 2 Co at 2.49, 2 Co at 2.54", "distance_beyond_the_edge's_row_A": 2.23, "height_over_the_edge's_row_A": 0.02, "most_displaced_atom_of_the_slab": "Co, by 0.11 Å", "adatom's_Bader_charge_e": 0.91, "adatom's_Hirshfeld_moment_muB_along_the_top_layer's": -0.08, "change_in_the_work_function_eV": -0.01, "atoms_around_the_adatom_A": "Al 0.00 0.00 0.00; Co 0.00 -1.07 -2.24; Co 1.27 1.13 -1.81; Co -1.28 1.12 -1.81; Co 1.26 -2.17 -0.37; Co -1.27 -2.17 -0.37; Co 2.51 -1.02 -2.14; Co -2.51 -1.02 -2.14; Co 0.00 3.23 -1.45"}, "saddle along the step's foot": {"energy_over_the_terrace_site_eV": -0.402, "nearest_neighbours_A": "1 Co at 2.31, 1 Co at 2.34, 2 Co at 2.66", "distance_beyond_the_edge's_row_A": 2.19, "height_over_the_edge's_row_A": 0.04, "most_displaced_atom_of_the_slab": "Co, by 0.18 Å", "adatom's_Bader_charge_e": 1.06, "adatom's_Hirshfeld_moment_muB_along_the_top_layer's": -0.11, "change_in_the_work_function_eV": -0.03, "adatom's_rough_share_of_the_motion_along_the_path": 0.91, "atoms_around_the_adatom_A": "Al 0.00 0.00 0.00; Co 0.00 1.26 -1.94; Co 0.00 -2.31 -0.34; Co 1.24 -0.99 -2.14; Co -1.24 -0.99 -2.14; Co 2.49 1.15 -1.83; Co -2.49 1.15 -1.83; Co -2.48 -2.15 -0.38; Co 2.48 -2.15 -0.38; Co 1.27 3.30 -1.48; Co -1.27 3.30 -1.48; Co 0.00 -3.17 -2.56; Co 0.00 0.07 -4.08"}}, "clean_surface": {"work_function_eV": {"RPBE": 4.58, "r²SCAN+rVV10": 4.95}, "largest_Hirshfeld_moment_of_an_atom_muB": {"RPBE": 1.91, "r²SCAN+rVV10": 1.96}}, "free_atom": {"moment_muB": {"RPBE": 1.0, "r²SCAN+rVV10": 1.0}}, "run_times": ["r²SCAN+rVV10 relaxation of a bulk metal in the DFT code (1 atoms): 13 s on 8 vCPUs (AMD EPYC).", "r²SCAN+rVV10 relaxation of a clean slab (96 atoms): 3,658 s on 16 vCPUs (Intel Xeon).", "RPBE relaxation of a bulk metal in the DFT code (1 atoms): 6 s on 8 vCPUs (AMD EPYC).", "RPBE relaxation of a clean slab, 2 runs (96 atoms): 119 to 541 s each on 16 vCPUs (Intel Xeon).", "search for sites and paths on the learned potential PET-OMat-S v1.0.0 (97 atoms): 157 s on 8 vCPUs (Intel Xeon).", "RPBE single points that steer the search in the DFT code, 7 runs (97 atoms): 11 to 23 s each on one H100.", "search for sites and paths on the learned potential PET-OMat-S v1.0.0, corrected to the DFT points so far, 6 runs (97 atoms): 234 to 399 s each on 8 vCPUs (AMD EPYC, Intel Xeon).", "RPBE points that settle a minimum, and its search for lower states, in the DFT code, 4 runs (97 atoms): 34 to 57 s each on one H100.", "RPBE points that settle a saddle, and its search for lower states, in the DFT code, 4 runs (97 atoms): 43 to 46 s each on one H100.", "RPBE single point of a clean slab, with the search for lower states, in the DFT code (96 atoms): 394 s on 16 vCPUs (AMD EPYC).", "RPBE states of a free atom in the DFT code (1 atoms): 41 s on 8 vCPUs (AMD EPYC).", "RPBE single points for the adatom's vibrations in the DFT code, 5 runs (97 atoms): 36 to 58 s each on one H100.", "r²SCAN+rVV10 single point of a clean slab, with the search for lower states, in the DFT code (96 atoms): 2,078 s on 16 vCPUs (Intel Xeon).", "r²SCAN+rVV10 states of a free atom in the DFT code (1 atoms): 249 s on 8 vCPUs (AMD EPYC).", "r²SCAN+rVV10 points that settle a saddle, and its search for lower states, in the DFT code, 5 runs (97 atoms): 127 to 219 s each on one H100.", "r²SCAN+rVV10 points that settle a minimum, and its search for lower states, in the DFT code, 3 runs (97 atoms): 72 to 174 s each on one H100.", "r²SCAN+rVV10 single points that steer the search in the DFT code, 2 runs (97 atoms): 34 to 106 s each on one H100."]}